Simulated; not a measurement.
{"formula": "Y3Au4Si2", "space_group": "C2/m", "property": "relaxed structure and formation energy", "method": {"name": "r²SCAN", "program": "our DFT code", "known_error": "On alloys and other crystals with few anions or none in our tests, it missed measured formation enthalpies by 0.05 eV per atom and volumes by 1.5% on average. Its competing phases and elements may have used any of our builds. Put on one zero, their energies agreed within 0.13 meV per atom in nine of ten, but about one magnetic run in fifty ended in another state."}, "notes": ["A learned potential took the relaxation's first steps, and DFT finished it. No distortion of lower symmetry was looked for, except any that an order of spins or orbitals brings, so the crystal may be unstable against one.", "The values with spin–orbit coupling rest on a further run, with no atom moved. All the others leave it out. In our tests on six compounds, our DFT code and VASP differed by 0.01 eV per atom on average in the coupling's effect on the formation energy.", "The hull is built from a list of measured and predicted phases of these elements, in the same method. Most of those were relaxed by a learned potential and then loosely by DFT, which in a few left the potential's cell as it was.", "In our tests the cohesive energies of 22 transition metals missed by 0.4 eV per atom on average, and a compound carries its elements' errors in proportion.", "The states at the Fermi level are averaged over about 0.1 eV.", "A label such as Y1 counts that element's sites, in the structure's order.", "The formation energy is relative to hcp Y (ferromagnetic in r²SCAN, unlike the real metal; the moments lower that metal by about 40 meV per Y atom), fcc Au and diamond Si.", "Our list of phases has no other structure of this formula, so none was compared."], "values": {"formation_energy_eV_per_atom": -0.887, "energy_above_hull_meV_per_atom": 31, "cohesive_energy_eV_per_atom": 4.82, "band_gap_eV": 0.0, "states_at_fermi_level_per_eV_per_atom": 0.28, "unenhanced_sommerfeld_coefficient_mJ_per_K2_per_mol_of_atoms": 0.65, "density_g_per_cm3": 9.81, "volume_Å3_per_atom": 20.89, "magnetic_order": "none", "formation_energy_with_spin_orbit_eV_per_atom": -0.918, "band_gap_with_spin_orbit_eV": 0.0, "states_at_fermi_level_with_spin_orbit_per_eV_per_atom": 0.28, "dimensions_of_bonding": 3, "is_polar": false, "nearest_neighbours_Å": {"Au–Si": 2.47, "Y–Au": 3.06}, "neighbours": {"Y1": "8 Au (4 at 3.06, 2 at 3.10 and 2 at 3.33 Å) and 4 Si at 3.14 Å", "Y2": "8 Au at 3.10 to 3.34 Å, 4 Si (1 at 3.11, 1 at 3.14 and 2 at 3.19 Å) and 2 Y at 3.65 and 3.72 Å", "Au1": "2 Si at 2.47 Å (124° apart), 1 Au at 2.77 Å and 6 Y at 3.10 to 3.17 Å", "Au2": "1 Si at 2.47 Å, 2 Au at 2.73 Å and 6 Y at 3.06 to 3.34 Å", "Si": "3 Au at 2.47 Å and 6 Y (1 at 3.11, 3 at 3.14 and 2 at 3.19 Å)"}, "lowest_mixture_of_other_formulas": [{"formula": "YAuSi", "space_group": "P6_3mc", "share_of_atoms": 0.667, "formation_energy_eV_per_atom": -0.918, "structure_is_from": "the Materials Project"}, {"formula": "YAu2", "space_group": "I4/mmm", "share_of_atoms": 0.333, "formation_energy_eV_per_atom": -0.919, "structure_is_from": "the Materials Project"}], "energy_above_that_mixture_meV_per_atom": 31}, "structure": {"cell": {"a": 10.719, "b": 4.365, "c": 8.608, "beta": 110.95}, "sites": [["Y", "2a", 0, 0, 0], ["Y", "4i", 0.3352, 0, 0.3361], ["Au", "4i", 0.0579, 0, 0.3799], ["Au", "4i", 0.2864, 0, 0.9305], ["Si", "4i", 0.3937, 0, 0.7205]], "relaxed_in": "r²SCAN", "before_relaxation": {"source": "a calculated one from the Alexandria database", "space_group": "C2/m", "cell": {"a": 10.762, "b": 4.404, "c": 8.658, "beta": 111.71}, "sites": [["Y", "2a", 0, 0, 0], ["Y", "4i", 0.3352, 0, 0.3361], ["Au", "4i", 0.0589, 0, 0.3811], ["Au", "4i", 0.2878, 0, 0.9323], ["Si", "4i", 0.3926, 0, 0.7199]]}}, "notes_on_the_results": {"notes": ["No lower state came from starting with parallel spins."]}, "run_times": {"relaxation_and_ground_state": ["The learned potential PET-MAD, first guess at the structure, which DFT may not use (9 atoms): 18 s on 4 vCPUs (AMD EPYC).", "Our DFT code, r²SCAN single point, 2 runs (9 atoms): 12 s (64 k-points, spin-polarised) and 13 s (192 k-points, light settings) on 4 vCPUs (AMD EPYC).", "Our DFT code, r²SCAN single point, 3 runs (9 atoms): from 8 s (192 k-points, spin-polarised, light settings) to 10 s (480 k-points) on 16 vCPUs (AMD EPYC), summing to 27 s.", "Our DFT code, r²SCAN relaxation (9 atoms, 240 k-points, 7 steps): 18 s on 16 vCPUs (AMD EPYC).", "Our DFT code, r²SCAN single point with band energies (9 atoms, 240 k-points, bands at 346 k-points): 16 s on 16 vCPUs (AMD EPYC).", "Our DFT code, r²SCAN single point with density of states (9 atoms, 98 k-points, 784-point k-mesh for the density of states): 11 s on 16 vCPUs (AMD EPYC).", "Our DFT code, r²SCAN+SOC single point with density of states (9 atoms, 98 k-points, 784-point k-mesh for the density of states): 33 s on 16 vCPUs (AMD EPYC).", "Together these used 31 vCPU-minutes."]}}